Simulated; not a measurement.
{"formula": "YReB4", "space_group": "Pbam", "property": "electric field gradients and quadrupole couplings", "method": {"name": "r²SCAN", "program": "dft", "known_error": "In our tests on 74 crystals, 83 quadrupole couplings of various elements lay typically 10% from the measured ones, and within 25% four times in five, though small ones can be far off."}, "notes": ["The gradients are for atoms at rest. Vzz is the tensor's principal value of largest size. A coupling is the size of eQVzz/h, for the isotope's tabulated quadrupole moment Q (Stone, IAEA, INDC(NDS)-0833, 2021). A site's number counts its element's sites in the structure's order. The gradients are calculated with harder PAW data than usual, which can change the gradients at elements other than Re by about a tenth.", "Spin–orbit coupling is left out, which can move the gradients at and beside Re. In our tests it moved some heavy elements' by next to nothing, and Bi's in Bi₂Se₃ by over half."], "caution": "Some of these results are doubtful; see the notes after them.", "structure": {"cell": {"a": 5.966, "b": 11.538, "c": 3.609}, "sites": [["Y", "4g", 0.126, 0.1503, 0], ["Re", "4g", 0.1323, 0.4132, 0], ["B", "4h", 0.023, 0.6918, 0.5], ["B", "4h", 0.1137, 0.5472, 0.5], ["B", "4h", 0.1373, 0.9687, 0.5], ["B", "4h", 0.2134, 0.8156, 0.5]], "relaxed_in": "r²SCAN", "starting_structure": "a calculated one from the Materials Project"}, "values": {"sites": {"Y": {"Vzz_1e21_V_per_m2": -3.39, "asymmetry": 0.92}, "Re": {"Vzz_1e21_V_per_m2": 9.45, "asymmetry": 0.47, "Vzz_axis": "at 87° to its shortest bond (to B)", "isotope": "187Re", "quadrupole_coupling_size_MHz": 443, "highest_NQR_line_MHz": 128}, "B1": {"Vzz_1e21_V_per_m2": -0.73, "asymmetry": 0.5, "isotope": "11B", "quadrupole_coupling_size_MHz": 0.719, "highest_NQR_line_MHz": 0.375}, "B2": {"Vzz_1e21_V_per_m2": 0.73, "asymmetry": 0.46, "isotope": "11B", "quadrupole_coupling_size_MHz": 0.718, "highest_NQR_line_MHz": 0.371}, "B3": {"Vzz_1e21_V_per_m2": -0.79, "asymmetry": 0.78, "isotope": "11B", "quadrupole_coupling_size_MHz": 0.779, "highest_NQR_line_MHz": 0.427}, "B4": {"Vzz_1e21_V_per_m2": -0.61, "asymmetry": 0.92, "isotope": "11B", "quadrupole_coupling_size_MHz": 0.599, "highest_NQR_line_MHz": 0.339}}}, "ground_state": {"method": "r²SCAN", "program": "dft", "energy_above_hull_meV_per_atom": 0, "magnetic_order": "none"}, "notes_on_the_results": {"notes": ["By Löwdin's projections, Re's d orbitals hold 5.79 electrons, and dxy + dx²−y² − (dxz + dyz)/2 − dz² is −0.10, with z along the axis of Vzz. These counts move charge from anions to cations, so they compare only between sites with like neighbours, and to about 0.03 electron. A positive imbalance makes Vzz more positive, but uneven p orbitals, which aren't counted, often outweigh it.", "At Y, B1, B2, B3 and B4, a coarser mesh of k-points may change the gradient by up to a quarter, or by 0.04 × 10²¹ V/m² where it is small.", "Where the asymmetry is near 1, Vzz's sign and axis say little."]}, "run_times": {"this_property": ["r²SCAN single point with electric field gradients, 2 runs (24 atoms, 800 eV cutoff): 33 s (360 k-points) and 39 s (728 k-points) on 16 vCPUs (AMD EPYC).", "r²SCAN single point (24 atoms, 360 k-points): 16 s on 16 vCPUs (AMD EPYC).", "Together these used 23 vCPU-minutes."]}}